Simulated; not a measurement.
{"formula": "CoAuSnSe3", "space_group": "Cmcm", "property": "altermagnetism and spin splitting", "method": {"name": "r²SCAN", "program": "dft", "known_error": "Its classing of a given order agreed with a second analysis for all 137 antiferromagnets in our tests, so it is as sure as the calculated order and structure."}, "notes": ["In the calculated order, spins are opposed in all of the Co–Co pairs at 3.72 Å and in none at 5.04 Å. The real crystal's pattern can be another.", "The values leave out spin–orbit coupling.", "The remaining notes are on the crystal's structure and ground state.", "Without a U, r²SCAN can turn an insulating sulfide or selenide with moments into a metal, as r²SCAN did GaV₄S₈ in our tests, though most such metals had no gap in HSE06 either.", "r²SCAN can give a metal moments that are too large, or that the real one lacks, and can choose the wrong order."], "values": {"is_altermagnet": false, "largest_spin_moment_within_a_sphere_μB": 0.82, "best_other_order_less_best_altermagnet_meV_per_magnetic_atom": -131}, "structure": {"cell": {"a": 3.716, "b": 13.927, "c": 10.082}, "sites": [["Co", "4a", 0, 0, 0], ["Au", "4c", 0, 0.3302, 0.25], ["Sn", "4c", 0, 0.6782, 0.25], ["Se", "4c", 0, 0.036, 0.25], ["Se", "8f", 0, 0.3889, 0.0172]], "relaxed_in": "r²SCAN", "starting_structure": "a calculated one from the Open Quantum Materials Database"}, "ground_state": {"method": "r²SCAN", "program": "dft", "energy_above_hull_meV_per_atom": 90, "magnetic_order": "antiferromagnetic"}, "notes_on_the_results": {"notes": ["It isn't an altermagnet, since a translation takes one spin's atoms to the other's, which makes the two spins' bands the same at every k-point. Of the orders that were searched, the best altermagnet lies 131 meV per Co higher. That compares the best order of each sort on the structure and k-points of the search's rougher runs, and so leaves out what each gains by relaxing."]}}